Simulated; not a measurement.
{"formula": "CsK2PdF5", "space_group": "P4/mbm", "property": "lattice thermal conductivity", "of": {"temperature_K": 300}, "method": {"name": "the phonons' Boltzmann equation with three-phonon, four-phonon and isotope scattering, and wave-like tunnelling between branches, on forces from r²SCAN", "program": "The DFT code, phono3py 4.13 and FourPhonon 1.3, with our own scripts for the force constants", "known_error": "In our tests near 300 K, some in PBEsol, crystals that were too anharmonic for this method or had imaginary modes came out at 0.3 to 4 times the measured value."}, "notes": ["The crystal is taken as perfectly ordered, and any mixing of its elements on one kind of site, as in a solid solution, would usually lower the conductivity, and greatly if their masses differ widely.", "An element's sites are numbered in the order in which the structure lists them.", "Wavevectors q are in the reciprocal axes of the conventional cell.", "The remaining notes are on the crystal's structure and ground state.", "In our tests on compounds of Rh, Ir, Pd, Pt or Au with oxygen or a halogen, the gap in r²SCAN was typically 30 to 50% narrower than HSE06's, which may itself be too wide."], "caution": "Some of these results are doubtful; see the notes after them.", "structure": {"cell": {"a": 7.317, "c": 6.211}, "sites": [["Cs", "2a", 0, 0, 0], ["K", "4h", 0.1753, 0.6753, 0.5], ["Pd", "2d", 0, 0.5, 0], ["F", "2b", 0, 0, 0.5], ["F", "8k", 0.3681, 0.8681, 0.2269]], "relaxed_in": "r²SCAN", "starting_structure": "a calculated one from the Materials Project"}, "values": {"conductivity_W_per_m_K": null}, "ground_state": {"method": "r²SCAN", "program": "dft", "energy_above_hull_meV_per_atom": 0, "magnetic_order": "none"}, "notes_on_the_results": {"notes": ["The conductivity isn't settled, since at 300 K the calculated widths of its phonons are on average 9.2% of their frequencies, and we trust this perturbation theory only up to 8%. Without four-phonon scattering, whose calculated rates are unsure once they are so high, the mean width would be 5.6%. The fitted force constants give no imaginary phonon.", "The solution itself came to 0.63 W/(m K), as a mean over directions. That and the figures below may be far off, and count as no values. In our tests, crystals that were too anharmonic mostly came out at 0.4 to 0.9 times their measured conductivities, but CuI at 4 times. The force constants were fitted to the forces in 66 randomly displaced supercells, with Born charges found by perturbation theory with r²SCAN.", "By direction, the solution came to 0.61 W/(m K) in the plane of a and b, and 0.67 along c.", "The heat capacity is 2.03 MJ/(m³ K). In displacements as large as classical thermal motion's, the cubic forces are 26% of the harmonic ones. The strongest bonds set that figure, which says little of a loosely held atom. Over all the modes, most of which carry little heat, the phonons' widths are on average 9.2% of their frequencies, and would be 5.6% without four-phonon scattering. Four-phonon collisions make 20% of the scattering of those that carry the heat.", "Half of the heat is carried by phonons below 38 cm⁻¹, and nine tenths below 153, in a spectrum that reaches 571 and whose widest gap runs from 259 to 477. Half is carried by free paths of over 4.6 nm, in modes that hold 0.98% of the heat capacity. Half is carried by phonons that are faster than 1.7 km/s, and half by those that live longer than 2.6 ps. These medians follow whichever modes still carry the heat, so more scattering can raise them.", "By frequency, in steps of 25 cm⁻¹ from zero, the shares of the heat are 29, 41, 11, 4, 3, 3, 3, 1 and 1%, with 5% above 225. By branch, counted from the lowest at each wavevector, the first 6 carry 23, 20, 26, 2, 3 and 2%, and the other 48 together 24%.", "These are the 8 modes with the largest shares of the heat on this mesh of 441 wavevectors, each with its number of equivalent wavevectors, its frequency, speed and lifetime, and their joint share: branch 3 at q = (1/7, 0, 0), ×4, 22 cm⁻¹, 3.3 km/s, 11 ps, 6.1%; branch 3 at q = (1/7, 0, 1/9), ×8, 32 cm⁻¹, 3.3 km/s, 4.0 ps, 3.9%; branch 3 at q = (0, 0, 1/9), ×2, 22 cm⁻¹, 3.5 km/s, 13 ps, 3.8%; branch 1 at q = (1/7, 0, 1/9), ×8, 17 cm⁻¹, 1.8 km/s, 12 ps, 3.4%; branch 3 at q = (1/7, 1/7, 0), ×4, 31 cm⁻¹, 3.1 km/s, 6.5 ps, 2.8%; branch 1 at q = (1/7, 0, 0), ×4, 12 cm⁻¹, 1.9 km/s, 15 ps, 2.7%; branch 2 at q = (1/7, 0, 0), ×4, 14 cm⁻¹, 2.1 km/s, 10 ps, 2.4%; branch 3 at q = (1/7, 1/7, 1/9), ×8, 38 cm⁻¹, 3.0 km/s, 3.2 ps, 2.4%. The modes nearest Γ also stand for the longer waves that the mesh misses, so their shares, and those of the lowest frequencies, depend on the mesh. The four-phonon rates are sampled at random, so the lifetime and share of a mode that is scattered mostly that way can be far off.", "It would be 20% higher without four-phonon scattering, the same with one isotope of each element, and the same by relaxation times. Tunnelling between modes gives 36% of it, or 0.23 W/(m K), which is left out of the shares of the heat above. Our own correction for the longest sound waves, which phono3py's mesh samples poorly, gives 9% of the conductivity. In grains of 100 nm, whose walls scatter every phonon, it is 0.59 W/(m K), or 94% as much. That includes 0.23 W/(m K) of tunnelling, which was calculated again with the walls' scattering added to the modes' widths. Of the heat in those grains, tunnelling aside, half is carried below 39 cm⁻¹ and nine tenths below 159, and the lowest three branches carry 66%. With tunnelling, the conductivity within such a grain is 0.57 W/(m K) along a, 0.57 along b and 0.63 along c. Tunnelling isn't calculated again for the mean values without four-phonon scattering and with one isotope of each element, but is held at 0.23 W/(m K).", "By the fitted force constants, the lowest optical mode at Γ is 54 cm⁻¹, moving the atoms mostly perpendicular to c, with 67% of its kinetic energy on Cs, 20% on Pd and 12% on F (10% on F2); and the lowest mode of the waves that double the cell, at X, is 39 cm⁻¹, moving the atoms mostly perpendicular to c, with 47% of its kinetic energy on Cs, 23% on Pd, 19% on F (16% on F2) and 11% on K. Under 40 cm⁻¹ the fit can be off by tens of cm⁻¹, and can hide a weak instability. A mode can be low because its atoms are heavy, so these shares needn't show which atom is held most loosely.", "At 300 K its phonons are strongly damped. Heat then also shifts their frequencies, which is left out, and can change the value by a third or more.", "A separate calculation of its harmonic spectrum, by frozen waves, found no imaginary mode at its own wavevectors."]}, "run_times": {"this_property": ["Drawing of randomly displaced supercells: 1 s on 4 vCPUs (AMD EPYC).", "r²SCAN single point, 54 runs: from 7 s (72 atoms, 4 k-points) to 34 s (90 atoms, 2×2×2 k-mesh) on 16 vCPUs (AMD EPYC), summing to 13 min.", "r²SCAN single point, 16 runs: from 19 s to 23 s (both of those: 54 atoms, 4 k-points) on 4 vCPUs (AMD EPYC), summing to 5.8 min.", "r²SCAN DFPT permittivity and Born charges with their ground state (18 atoms, 48 k-points, further k-points of its own for the field's response): 18 s on 16 vCPUs (AMD EPYC).", "phono3py and FourPhonon, phonon Boltzmann transport with three-phonon scattering and randomly sampled four-phonon processes, after a fit of force constants to given forces (18 atoms, 441 three-phonon q-points): 2.6 min on 16 vCPUs (AMD EPYC).", "Together these used 4.6 vCPU-hours."]}}